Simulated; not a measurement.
{"formula": "Ag2CrO4", "space_group": "I-42m", "property": "refractive index and optical absorption", "method": {"name": "r²SCAN by independent particles, moved to HSE06's gap, without excitons, local fields, phonons or spin–orbit coupling", "program": "dft", "known_error": "In our tests on 54 crystals with direct gaps over 1.2 eV, it missed the refractive index measured below the gap by 3% on average, while Abbe numbers were about a quarter too high, and absorption near the edge was often only half the measured."}, "notes": ["The chromate ion also absorbs light below this gap, by an excitation within the ion, so the gap is no edge of absorption. The onsets and the Abbe number are then too high, and the index too low.", "The onsets share the error of HSE06's gap. We have no test on chromates, and in our tests on 35 oxides of other early transition metals with wide gaps, HSE06 lay 1.0 eV above the measured edge of absorption on average.", "Coordinates of k are in the reciprocal axes of the conventional cell.", "The remaining notes are on the crystal's structure and ground state.", "The gap in r²SCAN is typically 20 to 30% too narrow, by our tests."], "values": {"refractive_index_at_long_wavelengths": 2.26, "electronic_permittivity": 5.12, "refractive_index_at_589_nm": 2.68, "refractive_index_at_589_nm_by_polarisation": {"across c": 2.53, "along c": 2.98}, "birefringence_at_long_wavelengths": 0.073, "birefringence_at_589_nm": 0.449, "abbe_number": null, "onset_of_direct_absorption_at_1_per_μm_eV": 2.14, "onset_above_band_gap_eV": 0.01, "onset_of_direct_absorption_at_10_per_μm_eV": 2.54, "direct_absorption_at_589_nm_per_μm": 0, "efficiency_of_an_ideal_solar_cell_0.5_μm_thick_by_direct_absorption_percent": 19.5}, "structure": {"cell": {"a": 5.496, "c": 7.939}, "sites": [["Ag", "4d", 0, 0.5, 0.25], ["Cr", "2a", 0, 0, 0], ["O", "8i", 0.1751, 0.1751, 0.119]], "relaxed_in": "r²SCAN", "starting_structure": "a calculated one from the Alexandria database"}, "ground_state": {"method": "r²SCAN", "program": "dft", "energy_above_hull_meV_per_atom": 52, "magnetic_order": "none"}, "notes_on_the_results": {"notes": ["Every transition is moved up by 0.96 eV, which makes the least direct gap 2.14 eV, as in HSE06. That is also its band gap.", "The transition across r²SCAN's least direct gap, at the zone-boundary point k = (0, 0, 1), is weak: its Kane energy 2|p|²/m is 0.65 eV, as a mean over polarisations (0.00 across c and 2.0 along c). The first transition at that point whose mean Kane energy is 1 eV or more lies 2.74 eV higher.", "Some polarisation reaches 1 per μm at 2.14 eV, and at 2.34 eV all of them do, a spread of 0.20 eV. By axis, it is first reached at 2.34 eV across c and 2.14 eV along c.", "Up to 9 eV, the mean ε₂, smoothed by 0.1 eV, has peaks of 6.5 at 3.2 eV, 5.7 at 4.7 eV, 3.5 at 6.0 eV and 4.5 at 8.8 eV.", "The mean index rises by 0.3290 from 656 to 486 nm, for an Abbe number of 5.1, which doesn't count, since the crystal absorbs at or near those wavelengths.", "Sunlight (AM1.5G) offers 11.8 mA/cm² above the band gap of 2.14 eV, of which a film 500 nm thick on a mirror, with no reflection at its front, absorbs 11.5. With only the radiative loss of a perfect absorber with that gap, a film's efficiency would be 19.5%.", "The remaining notes are on the crystal's structure and ground state.", "The crystal lies 52 meV per atom above another structure of this formula, one built by analogy with a form of Ag₂MoO₄, in space group Fd-3m.", "Another structure of this formula, a measured one (COD 1509782) in space group Pnma, lies 50 meV per atom below the crystal."]}, "run_times": {"this_property": ["HSE06 single point with band energies (7 atoms, 5×5×5 k-mesh, bands at 4 k-points): 19 s on 16 vCPUs (AMD EPYC).", "r²SCAN single point with independent-particle optics (7 atoms, 5×5×5 k-mesh, 68 bands, k·p interpolation between the k-points): 35 s on 4 vCPUs (AMD EPYC).", "r²SCAN single point with independent-particle optics (7 atoms, 5×5×5 k-mesh, 1 k-point for the optics, 16 empty bands): 10 s on 4 vCPUs (AMD EPYC).", "Together these used 8.1 vCPU-minutes."]}}